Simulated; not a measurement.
{"formula": "LiCe2N3", "space_group": "Immm", "property": "spin–orbit splittings at the band edges", "method": {"name": "r²SCAN with spin–orbit coupling", "program": "dft", "known_error": "In our tests on 11 semiconductors with no atom heavier than tellurium, r²SCAN's split-off energies were typically 5% under the measured ones (in Carrier and Wei, arXiv:cond-mat/0403409), while its gaps are usually too narrow, and its spin splittings have had only one test against measurement (Sakano et al., arXiv:1205.3005)."}, "notes": ["The bands, and so the gap, were made self-consistent with spin–orbit coupling, with no atom moved.", "The crystal has an inversion, which with time reversal keeps every level twofold, so no band's spins are split.", "Coordinates of k are in the reciprocal axes of the conventional cell.", "The remaining notes are on the crystal's structure and ground state.", "The gap in r²SCAN is typically 20 to 30% too narrow, by our tests."], "structure": {"cell": {"a": 3.628, "b": 4.461, "c": 11.166}, "sites": [["Li", "2a", 0, 0, 0], ["Ce", "4i", 0, 0, 0.3446], ["N", "2d", 0.5, 0, 0.5], ["N", "4j", 0.5, 0, 0.2068]], "relaxed_in": "r²SCAN", "starting_structure": "a calculated one, made by putting other elements into a structure from the Materials Project or the Crystallography Open Database and relaxing it with the learned potential PET-OMat"}, "values": {"r²SCAN_gap_without_the_coupling_eV": 1.22, "r²SCAN_gap_with_the_coupling_eV": 1.2, "valence_top_at": "Γ", "conduction_bottom_at": "zone-boundary point k = (0.5, 0.5, 0)", "valence_spin_splitting_meV": 0, "valence_spin_splitting_coefficient_α_eV_Å": 0, "conduction_spin_splitting_meV": 0, "conduction_spin_splitting_coefficient_α_eV_Å": 0}, "ground_state": {"method": "r²SCAN", "program": "dft", "energy_above_hull_meV_per_atom": 13, "magnetic_order": "none"}, "notes_on_the_results": {"notes": ["Without the coupling, neither edge is a threefold level that lies clear of the other bands, so no split-off energy is given."]}, "run_times": {"this_property": ["r²SCAN+SOC single point with band energies (6 atoms, 120 k-points, with a search for the band edges over many further k-points): 9 s on 16 vCPUs (Intel Xeon)."]}}